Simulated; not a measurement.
{"formula": "As2Te2Se", "space_group": "R-3m", "property": "relaxed structure and formation energy", "method": {"name": "r²SCAN+rVV10", "program": "dft", "known_error": "On layered crystals in our tests, it missed measured formation enthalpies by 0.08 eV per atom and volumes by 1.9% on average. Its competing phases and elements may have used one too. Put on one zero, their energies agreed within 0.13 meV per atom in nine of ten, but about one magnetic run in fifty ended in another state."}, "notes": ["A learned potential took the relaxation's first steps, and DFT finished it. No distortion of lower symmetry was looked for, except any that an order of spins or orbitals brings, so the crystal may be unstable against one.", "The values with spin–orbit coupling rest on a further run, with no atom moved. All the others leave it out.", "The hull is built from a list of measured and predicted phases of these elements, in the same method. Most of those were relaxed by a learned potential and then loosely by DFT, which in a few left the potential's cell as it was.", "The formation energy is relative to grey As, trigonal Te and trigonal Se.", "Our list of phases has no other structure of this formula, so none was compared.", "Without spin–orbit coupling, a narrow gap in r²SCAN+rVV10 of a compound of Sb, Te, Hg or Tl can be too wide as well as too narrow.", "With spin–orbit coupling a gap in r²SCAN+rVV10 is usually too narrow, so it needn't be nearer the real one than the gap without."], "caution": "Some of these results are doubtful; see the notes after them.", "structure": {"cell": {"a": 3.954, "c": 29.543}, "sites": [["As", "6c", 0, 0, 0.3898], ["Te", "6c", 0, 0, 0.2221], ["Se", "3a", 0, 0, 0]], "relaxed_in": "r²SCAN+rVV10", "before_relaxation": {"source": "a calculated one, made by putting other elements into a structure from the Materials Project or the Crystallography Open Database and relaxing it with the learned potential PET-OMat", "space_group": "R-3m", "cell": {"a": 3.991, "c": 31.186}, "sites": [["As", "6c", 0, 0, 0.3877], ["Te", "6c", 0, 0, 0.2267], ["Se", "3a", 0, 0, 0]]}}, "values": {"formation_energy_eV_per_atom": -0.049, "energy_above_hull_meV_per_atom": 2, "cohesive_energy_eV_per_atom": 2.82, "band_gap_eV": 0.6, "gap_is_direct": false, "least_direct_gap_eV": 0.66, "density_g_per_cm3": 6.03, "volume_Å3_per_atom": 26.67, "magnetic_order": "none", "formation_energy_with_spin_orbit_eV_per_atom": -0.046, "band_gap_with_spin_orbit_eV": 0.42, "least_direct_gap_with_spin_orbit_eV": 0.45, "dimensions_of_bonding": 2, "is_polar": false, "nearest_neighbours_Å": {"As–Te": 2.8, "As–Se": 2.83}, "neighbours": {"As": "3 Te at 2.80 Å and 3 Se at 2.83 Å", "Te": "3 As at 2.80 Å", "Se": "6 As at 2.83 Å"}, "lowest_mixture_of_other_formulas": [{"formula": "As2Te3", "space_group": "C2/m", "share_of_atoms": 0.667, "formation_energy_eV_per_atom": -0.007, "structure_is_from": "the Materials Project"}, {"formula": "As2Se3", "space_group": "P2_1/c", "share_of_atoms": 0.333, "formation_energy_eV_per_atom": -0.137, "structure_is_from": "the Materials Project"}], "energy_above_that_mixture_meV_per_atom": 2}, "measured": ["Measured on As2SeTe2 (amorphous): optical gap 0.89 eV (optical absorption edge).", "Measured on As2SeTe2 (amorphous): optical gap 0.83 eV (298 K, glass; edge at 15% transmission, 0.178 cm thick (absorption about 8 cm-1), optical transmission)."], "notes_on_the_results": {"notes": ["With a gap as narrow as this crystal's, r²SCAN+rVV10 can put the wrong valley lowest, as it does in Ge.", "Through its 3 Se, As shares edges with 3 As, and corners with 9 As (As–Se–As 89 to 180°). That count leaves out Te.", "The strongest bonds, judged by their lengths, form layers, and the shortest contact between those is Te–Te at 3.99 Å.", "The relaxed crystal is itself among the listed phases, one built by analogy with a form of Sb₂Te₂Se.", "No moments survive from a start with parallel spins.", "The band gap is indirect, from a point near k = (0, 0.18, 1.4) to Γ. The least direct gap lies at Γ. Here k is in the reciprocal axes of the conventional cell."]}, "run_times": {"relaxation_and_ground_state": ["r²SCAN+rVV10 single point, 2 runs (5 atoms, 100 k-points): 4 s and 5 s (spin-polarised) on 4 vCPUs.", "r²SCAN+rVV10 relaxation, 2 runs (5 atoms): 15 s (169 k-points, 7 steps) and 27 s (392 k-points, 6 steps) on 4 vCPUs (Intel Xeon).", "r²SCAN+rVV10 single point with band energies, 3 runs (5 atoms, 200 k-points): from 8 s (bands at 105 k-points) to 14 s (bands at 57 k-points) on 4 vCPUs (Intel Xeon), summing to 31 s.", "r²SCAN+rVV10+SOC single point with band energies, 2 runs (5 atoms, 100 k-points): 7 s (bands at 10 k-points) and 17 s (with a search for the band edges over many further k-points) on 4 vCPUs (Intel Xeon 6975P-C).", "Together these used 7.1 vCPU-minutes."]}}